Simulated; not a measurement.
{"formula": "KHF2", "space_group": "I4/mcm", "property": "relaxed structure and ground state", "method": {"name": "r²SCAN+D3", "program": "dft", "in_general": "The crystal is relaxed with density functional theory in a plane-wave PAW code, using r²SCAN+D3, with spin. That is r²SCAN, a meta-GGA functional, with the D3(BJ) correction for dispersion forces. DFT starts from a learned potential's guess (PET-MAD or PET-OMat) where that lies near the starting structure, and from the starting structure too where the guess goes far. A few collinear magnetic orders are tried wherever a moment survives, and the relaxation keeps the starting symmetry unless such an order lowers it. All this is at 0 K, for perfectly ordered crystals, without zero-point energy, spin–orbit coupling or a Hubbard U. D3 adds an attraction between pairs of atoms, whose strength goes by their elements and their numbers of neighbours. It is used with Becke–Johnson damping and without its three-body term. D4 has one, but its pair terms differ too, since they depend on charges and have other fitted numbers. In the binding between layers, chains or molecules, that difference outweighed the triples in about half of 38 crystals that we compared. For some elements the pairs' strength can change abruptly with the number of neighbours, which put steps of up to 75 meV per atom in the energies of their measured crystals as we scaled the cells. Such steps turned up with Cr, Mn, Fe, Co, Ni, Ge, Mo, Tc, Ru, Pd, In, Sn, W, Re, Tl and Pb, though seldom with some of them."}, "values": {"volume_Å3_per_atom": 13.02, "density_g_per_cm3": 2.49, "formation_energy_eV_per_atom": -2.463, "band_gap_eV": 8.09, "least_direct_gap_eV": 8.14, "magnetic_order": "none"}, "structure": {"cell": {"a": 5.585, "c": 6.676}, "sites": [["K", "4a", 0, 0, 0.25], ["H", "4d", 0, 0.5, 0], ["F", "8h", 0.144, 0.644, 0]], "relaxed_in": "r²SCAN+D3", "starting_structure": "a measured one from the Crystallography Open Database", "before_relaxation": {"space_group": "I4/mcm", "cell": {"a": 5.67, "c": 6.81}, "sites": [["K", "4a", 0, 0, 0.25], ["H", "4d", 0, 0.5, 0], ["F", "8h", 0.1408, 0.6408, 0]]}}, "measured": ["Measured at an unlisted temperature: a = 5.670 Å and c = 6.810 Å (Peterson and Levy, The Journal of Chemical Physics, 1952; COD 1009029). The relaxed volume is 4.9% smaller. In the measured cell, the relaxed fractional coordinates put every atom within 0.03 Å of its measured place."], "notes_on_the_results": {"notes": ["Relaxed KHF₂: space group I4/mcm, 8 atoms in the primitive cell, 13.02 Å³ per atom, 2.49 g/cm³", "Neighbours: K has 8 F at 2.72 Å [KF₈ square antiprism]. H has 2 F at 1.14 Å (180° apart). F has 1 H at 1.14 Å and 4 K at 2.72 Å. The shortest K–K distance is 3.34 Å.", "Formation energy: −2.463 eV per atom, from bcc K (space group Im-3m), H₂ molecules and F₂ molecules.", "Magnetism: no moments survive from a start with parallel spins.", "Band gap (r²SCAN+D3): 8.09 eV, indirect, from the zone-boundary point k = (0, 0, 1) to Γ. The least direct gap is 8.14 eV, at Γ. Here k is in the reciprocal axes of the conventional cell."]}, "run_times": {"this_calculation": ["r²SCAN+D3 single point, 2 runs (8 atoms): 2 s (7×7×7 k-mesh) and 5 s (5×5×5 k-mesh, spin-polarised) on 4 vCPUs (AMD EPYC).", "r²SCAN+D3 relaxation (8 atoms, 5×5×5 k-mesh, 4 steps): 4 s on 4 vCPUs (AMD EPYC).", "r²SCAN+D3 single point with band energies, 2 runs (8 atoms, 5×5×5 k-mesh): 2 s (bands at 6 k-points) and 3 s (bands at 60 k-points) on 4 vCPUs (AMD EPYC).", "s-dftd3, D3 dispersion energies at several volumes (8 atoms): 1 s on 4 vCPUs (AMD EPYC).", "Together these used 68 vCPU-seconds."]}}